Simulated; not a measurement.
{"series": "Capture at the (0/-1) level of Cr_i in silicon, alone and with a neighbouring defect", "what_changes": "the neighbour", "about": "These values are gathered from the members' own records, and the series may have further members that aren't given here. A pair of members is compared in the methods that have both. The methods disagree on it if two put it in opposite orders, each by more than any stated margin, and it's otherwise too close to tell if one is within that margin. Signs are counted likewise. A percentage is null where the mean size is within the margin. Agreement between methods doesn't show that they're right.", "quantities": [{"quantity": "the level above the valence band, in eV", "methods_and_checks": ["DFT, in supercells of 120 to 224 sites, with the screened hybrid HSE06, r²SCAN with 1/ε∞ of exact exchange (DD-r²SCAN), the middle-range hybrid HISS and plain r²SCAN. Each has its own band edges and its own curves, along the line between the two charges' minima. A small v is a vacancy. HSE06's levels passed their lab check, missing 55 measured ones, mostly in Si, Ge and GaN, by 0.13 eV on average (10% of the gap), while HISS's and r²SCAN's failed it. HSE06's differences within a host missed by 0.14 eV, nearly their own mean size, its only three in oxides were about 0.4 eV too shallow, and no gate oxide or silicon nitride was checked."], "members": [{"member": "Zn_Si–Cr_i", "note": "Its own record has further notes.", "HSE06": 0.88, "DD-r²SCAN": 0.84, "HISS": 1.05, "r²SCAN": 0.66}, {"member": "Au_Si–Cr_i", "note": "It's outside the gap in r²SCAN.", "HSE06": 1.02, "DD-r²SCAN": 1.02, "HISS": 1.19, "r²SCAN": 0.83}], "agreement": {"margin": 0.03, "all methods": {"on_each_member's_sign": {"agree": 2, "disagree": 0}, "on_each_pair's_order": {"agree": 1, "disagree": 0}}, "DD-r²SCAN against HSE06": {"on_each_member's_sign": {"agree": 2, "disagree": 0}, "on_each_pair's_order": {"agree": 1, "disagree": 0}, "mean_difference": -0.02, "mean_absolute_difference_as_percent_of_the_mean_size": 2.1, "mean_absolute_difference_in_changes_between_members_as_percent_of_their_mean_size": 28.6}, "HISS against HSE06": {"on_each_member's_sign": {"agree": 2, "disagree": 0}, "on_each_pair's_order": {"agree": 1, "disagree": 0}, "mean_difference": 0.17, "mean_absolute_difference_as_percent_of_the_mean_size": 17.9, "mean_absolute_difference_in_changes_between_members_as_percent_of_their_mean_size": 0.0}, "r²SCAN against HSE06": {"on_each_member's_sign": {"agree": 2, "disagree": 0}, "on_each_pair's_order": {"agree": 1, "disagree": 0}, "mean_difference": -0.205, "mean_absolute_difference_as_percent_of_the_mean_size": 21.6, "mean_absolute_difference_in_changes_between_members_as_percent_of_their_mean_size": 21.4}}}, {"quantity": "the mean of the two charges' relaxation energies, in eV", "methods_and_checks": ["DFT, in supercells of 120 to 224 sites, with the screened hybrid HSE06, r²SCAN with 1/ε∞ of exact exchange (DD-r²SCAN), the middle-range hybrid HISS and plain r²SCAN. Each has its own band edges and its own curves, along the line between the two charges' minima. A small v is a vacancy. These missed their lab check: 20 in HSE06, mostly in GaN, were too large by 0.17 eV on average (53% of their mean), as an offset and not a factor, though changes within a host were good to 28%."], "members": [{"member": "Zn_Si–Cr_i", "note": "Its own record has further notes.", "HSE06": 0.09, "DD-r²SCAN": 0.08, "HISS": 0.1, "r²SCAN": 0.07}, {"member": "Au_Si–Cr_i", "HSE06": 0.1, "DD-r²SCAN": 0.09, "HISS": 0.11, "r²SCAN": 0.06}], "agreement": {"margin": 0.03, "all methods": {"on_each_member's_sign": {"agree": 2, "disagree": 0}, "on_each_pair's_order": {"agree": 0, "disagree": 0, "too_close_to_tell": 1}}, "DD-r²SCAN against HSE06": {"on_each_member's_sign": {"agree": 2, "disagree": 0}, "on_each_pair's_order": {"agree": 0, "disagree": 0, "too_close_to_tell": 1}, "mean_difference": -0.01, "mean_absolute_difference_as_percent_of_the_mean_size": 10.5, "mean_absolute_difference_in_changes_between_members_as_percent_of_their_mean_size": null}, "HISS against HSE06": {"on_each_member's_sign": {"agree": 2, "disagree": 0}, "on_each_pair's_order": {"agree": 0, "disagree": 0, "too_close_to_tell": 1}, "mean_difference": 0.01, "mean_absolute_difference_as_percent_of_the_mean_size": 10.5, "mean_absolute_difference_in_changes_between_members_as_percent_of_their_mean_size": null}, "r²SCAN against HSE06": {"on_each_member's_sign": {"agree": 2, "disagree": 0}, "on_each_pair's_order": {"agree": 0, "disagree": 0, "too_close_to_tell": 1}, "mean_difference": -0.03, "mean_absolute_difference_as_percent_of_the_mean_size": 31.6, "mean_absolute_difference_in_changes_between_members_as_percent_of_their_mean_size": null}}}, {"quantity": "the classical barrier to capturing an electron, in eV, where the level is in the gap and the curves give one under 2.5", "methods_and_checks": ["DFT, in supercells of 120 to 224 sites, with the screened hybrid HSE06, r²SCAN with 1/ε∞ of exact exchange (DD-r²SCAN), the middle-range hybrid HISS and plain r²SCAN. Each has its own band edges and its own curves, along the line between the two charges' minima. A small v is a vacancy. These missed their lab check: half of 16 in HSE06 were 0.12 to 2.3 eV where the measured activation energy is under 0.09, so a high one doesn't show that the real capture is slow."], "members": [{"member": "Zn_Si–Cr_i", "note": "Its own record has further notes. DD-r²SCAN's rests on an extended curve.", "HSE06": 0.09, "r²SCAN": 0.01}, {"member": "Au_Si–Cr_i", "note": "HSE06's, DD-r²SCAN's and HISS's rest on an extended curve.", "HSE06": 0.0, "DD-r²SCAN": 0.01, "HISS": 0.04}]}, {"quantity": "the classical barrier to capturing a hole, in eV, where the level is in the gap and the curves give one under 2.5", "methods_and_checks": ["DFT, in supercells of 120 to 224 sites, with the screened hybrid HSE06, r²SCAN with 1/ε∞ of exact exchange (DD-r²SCAN), the middle-range hybrid HISS and plain r²SCAN. Each has its own band edges and its own curves, along the line between the two charges' minima. A small v is a vacancy. These missed their lab check: half of 16 in HSE06 were 0.12 to 2.3 eV where the measured activation energy is under 0.09, so a high one doesn't show that the real capture is slow."], "members": [{"member": "Zn_Si–Cr_i", "note": "Its own record has further notes. HSE06's is 1.8 to over 2.5, by where the extension begins. r²SCAN's rests on an extended curve. In HSE06 the range of the hole's barrier includes an extension from a point at which two orbitals seem to mix, which tends to be too high."}, {"member": "Au_Si–Cr_i", "note": "HSE06's, DD-r²SCAN's and HISS's rest on an extended curve."}]}]}